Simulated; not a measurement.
{"formula": "Pd8TeSe2", "space_group": "C2/m", "property": "plasma frequency and Fermi velocity", "method": {"name": "r²SCAN", "program": "The DFT code and BoltzTraP2 26.3.1", "known_error": "In our tests on 28 metals, its plasma frequencies missed the measured ones by 13% in the median and were mostly too high, most of all in the magnets Fe and FeSn, at 1.7 and 2.6 times the measured."}, "notes": ["BoltzTraP2 interpolated the bands from 2419 irreducible k-points. The sums over the Fermi surface are at 300 K, without spin–orbit coupling. The plasma frequency is Drude's, unscreened. All electrons are taken to have one mean free path λ, which isn't calculated. Correlations that make electrons heavier are left out."], "values": {"plasma_frequency_eV": 3.31, "rms_fermi_velocity_1e5_m_per_s": 3.59, "resistivity_times_mean_free_path_1e-16_ohm_m2": 17.4, "lowest_plasma_frequency_eV": 3.0, "highest_plasma_frequency_eV": 3.77, "resistivity_times_mean_free_path_along_best_axis_1e-16_ohm_m2": 14.6, "resistivity_times_mean_free_path_along_worst_axis_1e-16_ohm_m2": 20.5}, "structure": {"cell": {"a": 7.756, "b": 10.897, "c": 4.488, "beta": 103.21}, "sites": [["Pd", "4g", 0, 0.2482, 0], ["Pd", "4i", 0.3479, 0, 0.1017], ["Pd", "8j", 0.1863, 0.1312, 0.573], ["Te", "2a", 0, 0, 0], ["Se", "4h", 0, 0.3412, 0.5]], "relaxed_in": "r²SCAN", "starting_structure": "a calculated one from the Alexandria database"}, "ground_state": {"method": "r²SCAN", "program": "dft", "energy_above_hull_meV_per_atom": 81, "magnetic_order": "none"}, "notes_on_the_results": {"notes": ["The plasma frequency is 3.77 eV at 14° from a, 3.11 along b and 3.00 at 14° from the normal to the ab plane, with a root mean square of 3.31. On their own k-mesh, these sums have 0.55 states per eV and atom at the Fermi level.", "The resistivity times λ is 14.6 × 10⁻¹⁶ Ω m² at 6° from [10−1], 18.1 along b and 20.5 at 20° from the normal to the ab plane, with a harmonic mean of 17.4."]}, "run_times": {"this_property": ["r²SCAN single point with band energies, 9 runs (11 atoms, 240 k-points): from 17 s (bands at 128 k-points) to 58 s (bands at 806 k-points) on 16 vCPUs (Intel Xeon), summing to 6.0 min.", "BoltzTraP2, band interpolation and Boltzmann transport, 4 runs (11 atoms, 7 bands): from 2 s (128 irreducible k-points) to 15 s (2,419 irreducible k-points) on 4 vCPUs (AMD EPYC), summing to 25 s.", "Together these used 97 vCPU-minutes."]}}